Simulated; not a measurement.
{"formula": "Ag2Au2Zn", "space_group": "C2/c", "property": "optical response and colour of a metal", "method": {"name": "r²SCAN", "program": "dft", "known_error": "In our tests on 21 metals, its reflectance near 633 nm missed the measured one by 4 percentage points in the median, but by 19 to 28 in copper, TiN and AuAl₂, and in an earlier test by 38 in VN."}, "notes": ["The spectrum is that of independent particles, without local fields or spin–orbit coupling. The free electrons' damping isn't calculated, but taken as 0.1 eV. The transitions between bands are smeared by 0.1 eV, and their lifetimes, which would smooth peaks and dips, are left out.", "A reflectance is a flat surface's at normal incidence, and the colour is that of its mirror reflection in daylight. They and ε are means over polarisations. The film is free-standing and has that mean ε, and the sunlight is AM1.5G. The sphere is far smaller than the wavelength, and a value for a range is a mean over photon energy.", "r²SCAN puts the filled d bands of Ag and Au too high, so any transitions from them begin too low, in a true metal by some tenths of an eV.", "The lowest plasmon is taken as the first energy at which ε₁ rises through zero with an ε₂ under 2, or under 5 if that zero is sharp."], "structure": {"cell": {"a": 9.767, "b": 5.066, "c": 7.372, "beta": 113.44}, "sites": [["Ag", "8f", 0.0992, 0.1563, 0.4503], ["Au", "8f", 0.1938, 0.3462, 0.1434], ["Zn", "4e", 0, 0.6513, 0.25]], "relaxed_in": "r²SCAN", "starting_structure": "a calculated one from the Alexandria database"}, "values": {"unscreened_plasma_energy_of_free_electrons_eV": 7.42, "least_unscreened_plasma_energy_over_polarisations_eV": 7.14, "polarisation_of_plasmon_and_onset": "none, as they are those of the mean ε", "lowest_plasmon_eV": null, "interband_onset_eV": null, "reflectance_percent": {"450 nm": 73, "550 nm": 86, "633 nm": 89, "650 nm": 89}, "permittivity_at_633_nm": {"ε1": -21, "ε2": 6.2}, "interband_ε2": {"0.5 eV": 116, "0.75 eV": 52, "1 eV": 30, "1.25 eV": 23, "1.5 eV": 14, "2 eV": 5.1, "3 eV": 3.6, "5 eV": 4.3}, "plasmonic_quality_−ε1/ε2_at_633_nm": 3.4, "colour_CIELAB": {"L*": 94, "a*": -2, "b*": 10, "C*": 10}, "sunlight_absorbed_by_an_opaque_piece_percent": 15, "daylight_through_a_10_nm_film_percent": 42, "width_of_hyperbolic_range_eV": 0.0, "absorption_of_a_small_sphere_in_water_um2_per_um3": {"400 to 700 nm": 30, "700 to 1350 nm": 1.4}, "mean_interband_ε2_from_800_to_2500_nm": 40}, "ground_state": {"method": "r²SCAN", "program": "dft", "energy_above_hull_meV_per_atom": 34, "magnetic_order": "none"}, "notes_on_the_results": {"notes": ["The free electrons' plasma energy is 7.42 eV (7.6 at 29° from a, 7.5 at 52° from c and 7.1 along b). The mean ε₁ first rises through zero at 6.29 eV, but with an ε₂ of 3.3 that is too damped to count as a plasmon. With such a loss a zero counts only if its width is under a fifth of its energy, and this one's width is more than that energy. The mean ε has no plasmon up to 22 eV.", "Up to 8 eV, the mean ε₂ of the transitions between bands has a local peak of 5.4 at 3.8 eV. It is already over 1 at 0.3 eV, the lowest energy that is looked at, so no onset is given.", "Between 0.5 and 5 eV, a small sphere of it in water absorbs with its most prominent peak at 3.03 eV, where its cross-section for each volume is 86 μm² per μm³ and ε is −4.3 + 2.7i for the polarisation that absorbs most. The sphere's plasmon needs ε₁ near −3.5 and a small ε₂.", "From 6.13 eV to 6.48 eV, ε₁ is negative for one polarisation and positive for another. But to count as hyperbolic it has to be larger in size than ε₂ in both, and no such range is 0.05 eV wide. Within that stretch it comes nearest at 6.34 eV, where ε is −0.11 + 3.2i at 16° from a and 0.12 + 3.2i along b."]}, "run_times": {"this_property": ["r²SCAN single point with independent-particle optics (10 atoms, 405 k-points, 141 bands, k·p interpolation between the k-points): 55 s on 16 vCPUs (AMD EPYC)."]}}